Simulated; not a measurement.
{"material": "amorphous Al₇₅Hf₁₅Sr₁₀ oxide", "nominal_atomic_percent": {"Al": 29.7, "Hf": 5.94, "O": 60.4, "Sr": 3.96}, "how_its_cells_were_made": "The learned potential PET-MAD-S 1.6 cooled 6 melts of about 101 atoms (starting temperature 3100 to 3600 K) at 68 to 80 K/ps, with its pressure corrected to DFT's, to 45% of their starting temperature, and then to 300 K in a few ps. VASP, in r²SCAN+rVV10 without spin, then relaxed each glass's atoms and volume at 0 K. Springs kept the hot anions from pairing. So fast a quench leaves more disorder than a real glass has, and the composition may really crystallise or unmix.", "cell": "Number 3 of 6. One cell's values scatter about the glass's.", "atoms_in_the_cell": {"Al": 30, "Hf": 6, "O": 61, "Sr": 4}, "structure": {"method": "A learned potential's quench, last relaxed in r²SCAN+rVV10 by our DFT code.", "cubic_cell_side_angstrom": 10.642, "positions_angstrom": {"Al": [[4.76, 9.33, 4.2], [0.14, 7.75, 8.0], [9.45, 9.56, 6.19], [2.79, 1.72, 0.74], [2.86, 9.23, 8.05], [6.33, 0.14, 6.85], [7.28, 3.5, 4.02], [8.77, 7.85, 0.04], [0.3, 0.07, 8.76], [4.14, 3.53, 9.33], [6.44, 5.4, 9.7], [8.38, 0.43, 3.21], [0.19, 10.24, 1.28], [4.58, 0.22, 9.53], [6.1, 10.27, 2.0], [2.29, 1.98, 7.52], [7.6, 8.27, 7.82], [5.76, 7.14, 1.55], [5.53, 4.27, 1.66], [8.46, 8.28, 2.67], [1.52, 4.94, 8.12], [4.84, 7.09, 6.41], [9.62, 5.7, 9.64], [2.1, 3.71, 2.43], [8.51, 4.65, 1.42], [2.19, 8.29, 5.39], [4.62, 1.95, 3.47], [3.45, 5.74, 0.25], [1.46, 3.12, 5.21], [3.59, 0.53, 5.79]], "Hf": [[5.44, 3.5, 6.61], [3.31, 9.15, 0.91], [0.85, 0.0, 4.13], [3.73, 5.78, 3.98], [10.04, 2.89, 3.1], [10.48, 2.63, 10.12]], "O": [[5.93, 0.1, 8.53], [1.52, 2.91, 0.79], [5.11, 10.18, 5.76], [9.86, 0.11, 7.44], [7.41, 0.74, 1.7], [10.27, 0.35, 10.38], [0.67, 9.12, 5.67], [2.64, 4.08, 4.24], [2.94, 9.82, 4.65], [7.41, 7.62, 1.36], [1.88, 1.38, 5.83], [8.39, 4.5, 3.14], [1.24, 9.42, 2.58], [1.57, 3.61, 6.98], [9.36, 6.0, 0.74], [4.36, 2.1, 5.19], [2.89, 4.97, 9.28], [1.2, 2.03, 3.61], [4.88, 8.57, 2.26], [8.23, 2.03, 4.0], [2.06, 0.11, 0.72], [1.18, 1.6, 8.81], [5.21, 6.51, 10.61], [9.35, 3.13, 1.1], [9.39, 7.36, 3.73], [3.23, 0.25, 7.55], [0.48, 4.46, 2.66], [5.82, 3.19, 3.04], [3.44, 2.34, 2.26], [3.26, 8.02, 6.85], [5.0, 0.24, 3.25], [7.92, 8.77, 9.47], [2.65, 7.36, 0.55], [10.34, 3.51, 5.09], [4.79, 7.63, 4.71], [4.49, 5.37, 5.91], [6.59, 1.86, 6.67], [9.6, 8.85, 1.31], [7.99, 5.89, 9.07], [4.42, 4.11, 0.36], [3.87, 1.8, 9.99], [3.84, 2.82, 7.71], [0.17, 4.5, 9.26], [5.67, 4.25, 8.59], [7.65, 9.67, 6.64], [1.15, 9.17, 8.45], [3.66, 9.32, 9.57], [5.06, 10.41, 0.56], [6.95, 4.57, 0.64], [6.18, 7.35, 7.43], [10.08, 0.72, 2.47], [7.09, 4.22, 5.58], [2.93, 5.28, 1.99], [0.92, 6.36, 7.33], [5.41, 5.79, 2.63], [7.35, 9.52, 3.27], [8.93, 2.47, 9.02], [9.29, 7.92, 7.05], [9.5, 10.5, 4.67], [2.2, 6.98, 4.26], [10.21, 7.36, 9.59]], "Sr": [[7.79, 0.57, 9.99], [8.97, 2.24, 6.65], [0.7, 6.84, 2.25], [9.29, 5.8, 5.41]]}}, "density": {"method": "The volume that VASP's r²SCAN+rVV10 gave after the learned potential's quench.", "known_error": "It was 4% from the measured density (root mean square) in 45 oxide glasses and dense films.", "g_per_cm3": 4.42}, "thermal_conductivity": {"method": "Calculated by the harmonic theory of Allen and Feldman, in r²SCAN+rVV10 without spin, by our plane-wave PAW DFT code. That relaxed the cell's atoms again at its volume, to 0.003 eV/Å, and found its force constants by perturbation theory, at 500 eV and Γ. They were interpolated to 4×4×4 wavevectors, with the long-ranged forces of the Born charges. A mode's diffusivity sums its couplings to the others by the heat flux, and we gave that sum's delta function a Gaussian's standard deviation of 1.4 meV, which is four spacings of the lower half of the modes. The modes have Bose–Einstein statistics, and the structure is frozen at every temperature. Anharmonicity, the long free paths of sound waves, any electrons' heat and a film's interfaces are left out.", "known_error": "It usually reads low, and it failed its check on films. For about 55 bulk oxide glasses at room temperature, it gave a median 0.8 of the measured value, and 0.65 to 1.1 for eight in ten. About a quarter of those were measured as diffusivities, which we multiplied by our own heat capacities. For 19 oxide and nitride films the median was 0.8 too, but that range was 0.5 to 1.6, and it predicted the changes between one laboratory's films no better than assuming none. In–Zn and In–Ga–Zn oxides read 0.45 to 0.75, and no oxide of Hf or Zr could be checked. Other temperatures are nearly unchecked, and the cold values can be much lower still, as Si₃N₄'s was at 100 K.", "at_300_k_w_per_m_k": 0.971, "along_x_y_and_z_at_300_k_w_per_m_k": [0.99, 0.932, 0.99], "by_temperature_w_per_m_k": {"100 K": 0.397, "150 K": 0.601, "200 K": 0.761, "250 K": 0.881, "300 K": 0.971, "400 K": 1.09, "500 K": 1.16, "600 K": 1.2}}, "dielectric_response": {"method": "Perturbation theory in r²SCAN+rVV10 by our DFT code, on a shifted 2×2×2 mesh, with the ions' part from the harmonic modes at Γ. One soft mode can dominate that part in a cell.", "known_error": "These weren't themselves checked against measurements. In 356 oxide cells both constants were a median 2% above those of a method in VASP, whose static constant erred by about 25% against measured oxides. That one was 1.6 to 1.8 times too high for five of nine films with much La or Zr, and only 0.4 to 0.6 of the four highest measured constants, those of Nb₂O₅, SrTa₂O₆, LaLuO₃ and a bismuth borate.", "electronic_dielectric_constant": 3.05, "static_dielectric_constant": 9.57, "mean_born_charges_e": {"Al": 2.75, "Hf": 4.4, "O": -1.95, "Sr": 2.5}}, "run_times": ["r²SCAN+rVV10 relaxation, perturbation theory with a field and Allen–Feldman sums in our DFT code (101 atoms): 378 s on 16 vCPUs (AMD EPYC)."]}